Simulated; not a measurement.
{"formula": "Sr3Sn2O7", "space_group": "I4/mmm", "property": "Mössbauer parameters", "of": {"nucleus": "119Sn"}, "method": {"name": "r²SCAN", "program": "dft", "known_error": "In our tests its isomer shifts missed 27 measured ones by 0.12 mm/s on average, and its splittings were typically a quarter off, and too large for tin(II)."}, "notes": ["The parameters are for atoms at rest. Velocities are for the γ ray of 23.87 keV. The splitting has the sign of eQVzz, for the excited level's tabulated quadrupole moment Q of −132 mb (Stone, IAEA, INDC(NDS)-0833, 2021).", "The isomer shift is against CaSnO₃ or SnO₂, from the density at the nucleus by a straight line that is fitted to the measured shifts of 27 sites. How well it ranks similar crystals hasn't been tested.", "Spin–orbit coupling is left out, which can move the gradients at and beside Sn. In our tests it moved some heavy elements' by next to nothing, and Bi's in Bi₂Se₃ by over half.", "The remaining notes are on the crystal's structure and ground state.", "The gap in r²SCAN is typically 20 to 30% too narrow, by our tests."], "structure": {"cell": {"a": 4.063, "c": 20.671}, "sites": [["Sr", "2a", 0, 0, 0], ["Sr", "4e", 0, 0, 0.1857], ["Sn", "4e", 0, 0, 0.4011], ["O", "2b", 0, 0, 0.5], ["O", "4e", 0, 0, 0.3021], ["O", "8g", 0, 0.5, 0.097]], "relaxed_in": "r²SCAN", "starting_structure": "a calculated one from the Alexandria database"}, "values": {"sites": {"Sn": {"isomer_shift_mm_per_s": 0.01, "quadrupole_splitting_mm_per_s": 0.31, "Vzz_1e21_V_per_m2": -3.69, "asymmetry": 0, "Vzz_axis": "along c (towards a neighbouring O)"}}}, "ground_state": {"method": "r²SCAN", "program": "dft", "energy_above_hull_meV_per_atom": 14, "magnetic_order": "none"}, "notes_on_the_results": {"notes": ["By Löwdin's projections, Sn's valence shell holds 0.72 s and 1.52 p electrons, of which the p orbital along the axis of Vzz holds 0.51 electrons, and the two across it 0.50 each on average. These counts move charge from anions to cations, so they compare only between sites with like neighbours, and to about 0.03 electron. In our tests an imbalance of under 0.2 electron followed the gradient poorly. In a few test crystals an s electron was worth about +3.6 mm/s of shift, and a p electron −0.4.", "The remaining notes are on the crystal's structure and ground state.", "Another structure of this formula, one from the Materials Project in space group Cmcm, lies 13 meV per atom below the crystal."]}, "run_times": {"this_property": ["r²SCAN single point with electric field gradients (12 atoms, 243 k-points): 7 s on 4 vCPUs (AMD EPYC).", "r²SCAN single point (12 atoms, 243 k-points): 9 s on 4 vCPUs (AMD EPYC).", "Together these used 64 vCPU-seconds."]}}